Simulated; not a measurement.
{"material": "amorphous SiO₂/largely crystalline HfO₂ with an oxide layer of Be, at 10.9×10¹⁴ cations/cm²", "family": "thinner and thicker dipole layers between amorphous silica and largely crystalline hafnia", "design": {"dopant": "Be", "codopant": null, "share": 50, "cations": 12}, "added_cations_1e14_per_cm2": {"Be": 10.88}, "method": "Learned potentials made this structure. NEP89 quenched the two films, and PET-MAD relaxed them, and then, with every mass set to 25 u, melted the middle of the stack at 5000 K, held it at 3200 K for 4.5 ps, cooled it to 1400 K in 9 ps and then to 100 K, and relaxed it. r²SCAN at 500 eV (PAW, Γ point, dipole correction) then relaxed it for up to 12 steps, towards 0.12 eV/Å. Atoms tagged 0 stayed where the potentials put them, and those tagged 2 moved as one body. The undoped stacks' and crystalline oxides' values were calculated beforehand in the DFT code, with the same PAW files. A threshold shift is the vacuum step of a blank, which is the same stack with a layer of HfO₂, less this stack's. The blank's layer has as many cations as this one. What HSE06 adds to the blank is taken from a blank with eight. No cell was tested for whether bonds still join the silica to the hafnia.", "check_against_measurements": "At this dose the method failed its check. With La, Al and Y, mean shifts from the blank were 0.37 V off, where predicting no shift gives 0.29, though the three came out in the measured order. From the stack with no layer, which wasn't the check's zero, they were 0.20 V off. The measured values were interpolated or scaled from other doses, and the other elements and quantities are unchecked at this one. No measured shift was compared for Be.", "limits": "There is no silicon channel, gate metal or fixed charge, and the layer was put at the interface by hand. The potentials have no explicit long-range electrostatics. PET-MAD's energies favour large dipoles more than r²SCAN's do, so it probably exaggerates differences between layers. The slab's free faces can set its gap. The melt's height is fixed by an assumed volume for each oxide, which the added thickness mostly repeats.", "note": "This is one small glass. Its step scatters from glass to glass by 0.6 to 1.2 V, depending on the layer, so only the mean of many is a prediction. A state's shares are as the DFT code divides it among the atoms, and another division would give other shares.", "zero_of_the_shifts": "The blank only adds HfO₂ to HfO₂, which should shift nothing, yet its vacuum step lies 0.41 ± 0.05 V from that of the stack with no layer, for an unknown cause. So the zero of these shifts is unsure by about that much, and those from the blank were mostly more negative than the measured ones. This layer's mean shift is negative from the blank and positive from the stack with no layer, so the calculation doesn't show which way it moves a threshold.", "threshold_shift_of_all_cells_V": {"mean": -0.054, "standard_error": 0.084, "cells": 128, "mean_from_the_stack_with_no_layer": 0.356}, "r2SCAN": {"vacuum_step_hafnia_less_silica_eV": -2.703, "slab_gap_eV": 3.316, "highest_filled_state_shares": {"O": 0.95, "Si": 0.03, "Hf": 0.0, "Be": 0.02}, "lowest_empty_state_shares": {"O": 0.41, "Si": 0.0, "Hf": 0.59, "Be": 0.0}, "threshold_shift_V": 1.095, "largest_force_left_eV_per_angstrom": 0.12, "dopants": {"Be": {"effective_coordination_number": 3.38, "oxygen_bond_angstrom": 1.605, "share_of_its_oxygens_on_Si": 0.56, "share_of_its_oxygens_on_Hf": 0.48}}, "Si_O_Si_bridges": 40, "oxygens_on_one_Si": 17, "O_O_bonds": 0}, "structure_from_the_learned_potentials": {"cell_angstrom": [10.5, 10.5, 28.0], "elements": "O Si O O O O Si O O O Si O O O Si O O Si O Si O Si O O O Si O Si Si O Si Si O O O O Si O O O O O Si O O O O O Si Si Si Si O O O O O O O O Si O O Si Si Si O O Si O Si O Hf O O O Hf Hf Hf O O O Hf Hf O O O Hf Hf O O Hf O O O O Hf O O Hf Hf Hf O O O O O O Hf O Hf O O O O O Hf O Hf Hf O Hf O Hf O O O O O O Hf O Hf O O O O O Hf Hf O O O O Be Be O Be O O Be O O Be Be O O O Be O Be Be O O Be Be O Be", "tags": "101011110110010110111010100010111101110000100001001010100100000101101100222222211122122112121111122112221122211121212121212121212211221212111211111111111111111111111111", "positions_angstrom": [[8.696, 0.709, 14.627], [9.276, 6.598, 8.756], [1.281, 10.39, 10.337], [2.996, 5.014, 5.039], [9.226, 0.88, 10.763], [3.69, 4.128, 13.835], [9.635, 2.012, 14.352], [0.996, 10.37, 12.636], [1.563, 6.036, 6.77], [8.896, 6.324, 10.315], [0.274, 1.044, 11.564], [9.256, 2.443, 7.324], [2.486, 1.594, 8.764], [5.741, 9.559, 12.877], [8.118, 1.306, 7.213], [7.048, 9.787, 10.44], [5.818, 3.227, 15.236], [5.619, 5.34, 8.31], [3.948, 0.646, 11.068], [2.93, 10.074, 10.322], [10.29, 1.951, 12.919], [3.418, 9.474, 7.293], [3.529, 5.758, 11.711], [8.483, 7.932, 8.238], [4.468, 0.539, 17.208], [4.455, 5.193, 5.742], [5.246, 6.572, 5.38], [1.819, 4.564, 6.107], [4.641, 9.122, 13.995], [4.248, 5.209, 7.4], [5.019, 1.745, 11.636], [1.738, 2.864, 9.548], [10.226, 6.659, 15.328], [8.716, 3.355, 14.365], [0.328, 7.123, 8.703], [7.691, 7.912, 12.048], [6.399, 8.761, 11.539], [2.766, 4.1, 9.781], [0.644, 3.569, 8.611], [4.739, 2.2, 7.456], [10.146, 8.079, 6.328], [4.772, 8.794, 6.717], [9.134, 7.281, 11.643], [6.522, 4.073, 7.791], [7.016, 1.912, 6.179], [3.622, 9.763, 8.896], [6.17, 6.789, 7.838], [6.564, 1.646, 11.139], [5.922, 2.996, 6.7], [5.887, 7.631, 6.465], [7.641, 0.788, 10.232], [8.675, 8.676, 6.812], [4.574, 3.255, 11.311], [8.685, 10.321, 6.861], [1.106, 2.326, 10.915], [0.257, 4.085, 6.004], [2.465, 3.141, 6.628], [9.455, 6.461, 13.072], [2.119, 8.528, 7.146], [7.323, 1.287, 8.627], [10.026, 3.853, 7.457], [3.101, 0.407, 6.56], [5.366, 3.873, 5.44], [4.438, 2.849, 14.347], [0.922, 7.451, 7.209], [8.602, 9.862, 15.506], [6.538, 4.383, 17.304], [9.201, 5.213, 7.857], [4.016, 4.606, 10.666], [5.24, 5.252, 9.84], [3.167, 1.871, 7.308], [7.318, 8.254, 5.974], [9.57, 2.431, 21.431], [8.215, 9.435, 22.892], [2.964, 5.93, 22.902], [8.214, 5.93, 22.893], [9.582, 5.93, 21.424], [6.913, 4.178, 22.531], [9.582, 9.432, 21.423], [10.17, 9.436, 15.793], [7.628, 10.189, 16.803], [6.77, 9.429, 19.016], [1.668, 7.68, 22.532], [6.919, 7.681, 22.523], [1.628, 9.47, 19.143], [8.156, 0.695, 20.941], [5.765, 2.433, 22.96], [0.073, 6.107, 17.483], [7.878, 7.709, 18.905], [2.906, 4.173, 20.95], [9.086, 4.369, 16.909], [1.66, 0.683, 22.539], [9.337, 5.748, 19.194], [1.58, 2.262, 18.415], [6.772, 5.947, 19.242], [6.648, 7.469, 17.16], [5.478, 9.264, 17.489], [0.512, 2.431, 22.961], [5.435, 4.178, 21.147], [5.099, 2.626, 17.249], [2.448, 4.091, 18.699], [4.33, 5.931, 21.429], [0.186, 4.178, 21.148], [5.774, 5.936, 22.951], [1.115, 4.401, 17.057], [9.109, 2.532, 19.34], [2.919, 7.683, 20.947], [5.434, 0.685, 21.147], [4.318, 2.432, 21.438], [1.53, 5.981, 18.954], [2.889, 0.632, 18.757], [4.143, 7.634, 17.411], [5.776, 9.429, 22.953], [5.493, 8.752, 15.355], [5.445, 7.682, 21.135], [0.141, 2.292, 15.695], [6.913, 0.684, 22.53], [6.792, 2.111, 18.247], [4.33, 9.432, 21.431], [0.135, 9.397, 17.803], [2.956, 2.434, 22.92], [2.699, 7.696, 18.837], [8.157, 4.172, 20.942], [8.027, 4.164, 18.836], [0.523, 5.934, 22.955], [3.983, 4.361, 17.384], [2.964, 9.434, 22.903], [4.048, 2.422, 19.129], [0.186, 0.685, 21.148], [2.905, 0.694, 20.952], [5.29, 5.965, 17.875], [4.128, 9.418, 19.216], [1.661, 4.178, 22.538], [8.206, 2.433, 22.91], [1.33, 7.768, 17.106], [0.197, 7.682, 21.138], [9.336, 7.745, 17.591], [8.17, 7.683, 20.938], [8.197, 0.718, 18.736], [7.505, 4.369, 15.453], [9.286, 9.436, 19.358], [0.522, 9.428, 22.954], [3.663, 2.129, 15.606], [7.339, 6.227, 14.916], [8.739, 7.011, 14.457], [10.455, 3.62, 16.455], [9.952, 0.786, 17.692], [0.288, 6.243, 13.872], [5.212, 7.866, 11.003], [8.073, 8.475, 14.842], [3.239, 0.611, 15.847], [1.775, 6.012, 13.63], [2.716, 8.683, 11.232], [0.542, 8.105, 15.475], [1.877, 9.826, 13.778], [3.869, 7.782, 13.412], [1.934, 0.346, 16.852], [4.914, 1.75, 13.268], [1.075, 9.132, 11.411], [10.356, 8.244, 11.418], [0.773, 1.489, 17.088], [2.426, 7.388, 13.835], [3.404, 10.167, 14.47], [1.5, 8.448, 14.342], [3.874, 7.539, 11.661], [2.959, 5.192, 13.079], [4.011, 5.99, 19.377], [6.812, 7.716, 15.48]]}, "structure_after_r2SCAN": {"cell_angstrom": [10.5, 10.5, 28.0], "elements": "O Si O O O O Si O O O Si O O O Si O O Si O Si O Si O O O Si O Si Si O Si Si O O O O Si O O O O O Si O O O O O Si Si Si Si O O O O O O O O Si O O Si Si Si O O Si O Si O Hf O O O Hf Hf Hf O O O Hf Hf O O O Hf Hf O O Hf O O O O Hf O O Hf Hf Hf O O O O O O Hf O Hf O O O O O Hf O Hf Hf O Hf O Hf O O O O O O Hf O Hf O O O O O Hf Hf O O O O Be Be O Be O O Be O O Be Be O O O Be O Be Be O O Be Be O Be", "tags": "101011110110010110111010100010111101110000100001001010100100000101101100222222211122122112121111122112221122211121212121212121212211221212111211111111111111111111111111", "positions_angstrom": [[8.474, 0.663, 14.412], [9.276, 6.598, 8.756], [1.185, 10.388, 10.254], [2.996, 5.014, 5.039], [9.152, 0.841, 10.72], [3.361, 4.03, 13.656], [9.405, 1.984, 14.194], [0.862, 10.373, 12.549], [1.563, 6.036, 6.77], [8.828, 6.287, 10.278], [0.185, 1.037, 11.485], [9.256, 2.443, 7.324], [2.486, 1.594, 8.764], [5.579, 9.54, 12.754], [8.118, 1.306, 7.213], [6.952, 9.761, 10.356], [5.514, 3.263, 15.087], [5.619, 5.34, 8.31], [3.832, 0.653, 11.027], [2.837, 10.078, 10.265], [10.166, 1.968, 12.822], [3.418, 9.474, 7.293], [3.443, 5.758, 11.632], [8.483, 7.932, 8.238], [4.197, 0.51, 17.042], [4.455, 5.193, 5.742], [5.246, 6.572, 5.38], [1.819, 4.564, 6.107], [4.458, 9.11, 13.848], [4.248, 5.209, 7.4], [4.939, 1.717, 11.577], [1.727, 2.852, 9.534], [10.023, 6.646, 15.202], [8.441, 3.297, 14.221], [0.328, 7.123, 8.703], [7.536, 7.882, 11.954], [6.261, 8.741, 11.423], [2.77, 4.071, 9.747], [0.644, 3.569, 8.611], [4.739, 2.2, 7.456], [10.146, 8.079, 6.328], [4.772, 8.794, 6.717], [8.994, 7.284, 11.567], [6.522, 4.073, 7.791], [7.016, 1.912, 6.179], [3.622, 9.763, 8.896], [6.17, 6.789, 7.838], [6.492, 1.587, 11.126], [5.922, 2.996, 6.7], [5.887, 7.631, 6.465], [7.575, 0.757, 10.198], [8.675, 8.676, 6.812], [4.578, 3.26, 11.293], [8.685, 10.321, 6.861], [1.07, 2.31, 10.89], [0.257, 4.085, 6.004], [2.465, 3.141, 6.628], [9.281, 6.434, 12.972], [2.119, 8.528, 7.146], [7.323, 1.287, 8.627], [10.026, 3.853, 7.457], [3.101, 0.407, 6.56], [5.366, 3.873, 5.44], [4.172, 2.806, 14.188], [0.922, 7.451, 7.209], [8.388, 9.835, 15.317], [6.253, 4.365, 17.131], [9.201, 5.213, 7.857], [4.005, 4.597, 10.626], [5.247, 5.25, 9.843], [3.167, 1.871, 7.308], [7.318, 8.254, 5.974], [9.217, 2.41, 21.242], [7.862, 9.414, 22.703], [2.611, 5.91, 22.713], [7.862, 5.91, 22.704], [9.23, 5.909, 21.236], [6.56, 4.158, 22.342], [9.23, 9.412, 21.234], [9.952, 9.42, 15.627], [7.436, 10.17, 16.625], [6.465, 9.405, 18.82], [1.315, 7.66, 22.342], [6.567, 7.661, 22.334], [1.328, 9.456, 18.983], [7.803, 0.674, 20.752], [5.412, 2.412, 22.77], [-0.213, 6.085, 17.322], [7.583, 7.688, 18.707], [2.554, 4.153, 20.761], [8.805, 4.346, 16.736], [1.307, 0.662, 22.35], [9.012, 5.734, 19.014], [1.301, 2.249, 18.228], [6.446, 5.928, 19.077], [6.384, 7.436, 16.986], [5.18, 9.235, 17.306], [0.16, 2.41, 22.772], [5.082, 4.158, 20.958], [4.808, 2.613, 17.065], [2.157, 4.082, 18.511], [3.978, 5.911, 21.24], [-0.166, 4.158, 20.959], [5.422, 5.916, 22.762], [0.832, 4.383, 16.884], [8.793, 2.52, 19.16], [2.566, 7.663, 20.758], [5.081, 0.664, 20.958], [3.965, 2.412, 21.249], [1.219, 5.963, 18.794], [2.598, 0.614, 18.57], [3.864, 7.611, 17.23], [5.423, 9.409, 22.764], [5.296, 8.738, 15.211], [5.092, 7.662, 20.946], [-0.134, 2.268, 15.565], [6.56, 0.663, 22.341], [6.507, 2.08, 18.036], [3.977, 9.412, 21.242], [-0.154, 9.385, 17.645], [2.603, 2.413, 22.73], [2.403, 7.68, 18.644], [7.804, 4.152, 20.754], [7.718, 4.143, 18.646], [0.17, 5.914, 22.766], [3.693, 4.343, 17.21], [2.611, 9.414, 22.714], [3.75, 2.405, 18.957], [-0.166, 0.665, 20.959], [2.552, 0.674, 20.763], [4.998, 5.938, 17.695], [3.817, 9.389, 19.035], [1.309, 4.158, 22.349], [7.854, 2.412, 22.721], [1.064, 7.755, 16.96], [-0.156, 7.661, 20.949], [9.066, 7.725, 17.421], [7.817, 7.663, 20.748], [7.91, 0.699, 18.529], [7.234, 4.344, 15.278], [8.967, 9.413, 19.175], [0.17, 9.408, 22.765], [3.401, 2.098, 15.456], [7.122, 6.201, 14.767], [8.53, 6.979, 14.314], [10.166, 3.608, 16.287], [9.7, 0.772, 17.55], [0.107, 6.229, 13.756], [5.074, 7.852, 10.888], [7.859, 8.437, 14.688], [3.001, 0.577, 15.694], [1.583, 6.006, 13.471], [2.585, 8.675, 11.156], [0.341, 8.087, 15.348], [1.71, 9.792, 13.669], [3.698, 7.757, 13.305], [1.674, 0.325, 16.677], [4.769, 1.684, 13.204], [0.948, 9.12, 11.3], [10.206, 8.265, 11.369], [0.51, 1.468, 16.912], [2.249, 7.367, 13.704], [3.218, 10.142, 14.338], [1.326, 8.417, 14.241], [3.74, 7.511, 11.543], [2.739, 5.168, 12.912], [3.69, 5.962, 19.183], [6.596, 7.697, 15.326]]}, "run_times": ["melt and quench of 2 cells with the learned potential PET-MAD, 64 runs (168 atoms): 2,757 to 4,748 s each on 4 vCPUs (AMD EPYC, Intel Xeon).", "r²SCAN relaxation, 128 runs (168 atoms): 110 to 756 s each on 16 vCPUs (AMD EPYC, Intel Xeon).", "HSE06 single point, 4 runs (168 atoms): 396 to 638 s each on 16 vCPUs (AMD EPYC, Intel Xeon)."]}